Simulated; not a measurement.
{"formula": "Ca2Pt4ZnSb3", "space_group": "P-4m2", "property": "Bader charges", "method": {"name": "r²SCAN, with Bader's analysis of the density", "program": "our DFT code", "known_error": "In our tests on over 100 crystals, our DFT code's and VASP's mean charges of an element differed by 0.01 e in the median, and by about 0.3 e at most, in perchlorates, where our DFT code's match a calculation with all the electrons."}, "notes": ["Sites are numbered by element in the order of the structure's list, and are given only where an element's atoms differ by 0.05 e or more.", "A Bader charge is not an oxidation state: in a salt it's usually smaller, and in an alloy it also counts how the atoms share the space.", "Our own script averages the atoms' charges, and gives any maximum of the density on a bond between two like atoms of a non-metal or metalloid to those atoms.", "Electrons between the atoms, as in an electride, count as an atom's unless the density has a maximum there.", "The values leave out spin–orbit coupling."], "structure": {"cell": {"a": 4.508, "c": 10.578}, "sites": [["Ca", "2g", 0, 0.5, 0.2473], ["Pt", "1a", 0, 0, 0], ["Pt", "1b", 0.5, 0.5, 0], ["Pt", "2g", 0, 0.5, 0.6236], ["Zn", "1c", 0.5, 0.5, 0.5], ["Sb", "1d", 0, 0, 0.5], ["Sb", "2g", 0, 0.5, 0.8666]], "relaxed_in": "r²SCAN", "starting_structure": "a calculated one from the Alexandria database"}, "values": {"mean_charges_e": {"Ca": 1.47, "Pt": -1.12, "Zn": 0.44, "Sb": 0.36}, "charges_of_unlike_sites_e": {"Pt1": -0.91, "Pt2": -0.91, "Pt3": -1.32}, "mean_basin_volumes_Å3": {"Ca": 14.7, "Pt": 25.9, "Zn": 14.8, "Sb": 22.4}}, "ground_state": {"method": "r²SCAN", "program": "our DFT code", "energy_above_hull_meV_per_atom": 77, "magnetic_order": "none"}, "run_times": {"this_property": ["Our DFT code, r²SCAN single point with Bader charges (10 atoms, 384 k-points): 48 s on 4 vCPUs (Intel Xeon)."]}}